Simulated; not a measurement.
{"formula": "HgC4N3H5Cl2", "space_group": "P2_1/m", "property": "electronic permittivity and Born charges", "method": {"name": "HSE06 perturbation theory, with the ions held, on the structure from r²SCAN+rVV10", "program": "dft", "known_error": "In our tests of HSE06 on 19 crystals without moments, the electronic permittivity was typically 2% from the measured one, and at worst 35% too low, but no tested crystal was molecular or hydrogen-bonded."}, "notes": ["The indices and the reflectance, at normal incidence, hold well below the gap and above the vibrations, and the polarisability is by Clausius and Mossotti's relation. A single permittivity is a mean over directions, and the single index and the reflectance follow from the mean electronic permittivity. The principal indices are listed lowest first, and the birefringence is their spread.", "Tensors have x along a and y in the plane of a and b, and a Born tensor is that of the atom at its site's listed position, with a row for each direction of the field. An element's sites are numbered in the structure's order.", "The structure's stability wasn't tested in HSE06.", "The values leave out spin–orbit coupling.", "The remaining notes are on the crystal's structure and ground state.", "The gap in r²SCAN+rVV10 is typically 20 to 30% too narrow, by our tests."], "values": {"electronic_permittivity": 3.23, "refractive_index": 1.8, "principal_refractive_indices": [1.704, 1.841, 1.843], "birefringence": 0.139, "reflectance_below_the_gap": 0.081, "electronic_polarisability_Å3_per_formula_unit": 18.4, "electronic_permittivity_tensor": [[3.0, 0, -0.19], [0, 3.39, 0], [-0.19, 0, 3.3]], "born_charges_e": [{"site": "Hg", "mean": 2.48, "tensor": [[2.69, -0.15, 0.19], [-0.12, 2.79, 0.36], [0.2, 0.3, 1.96]]}, {"site": "C1", "mean": 1.16, "tensor": [[0.97, 0, -1.0], [0, 0.56, 0], [-0.83, 0, 1.95]]}, {"site": "C2", "mean": -0.61, "tensor": [[-0.2, 0, 0.03], [0, -1.34, 0], [-0.03, 0, -0.28]]}, {"site": "C3", "mean": 0.6, "tensor": [[0.24, 0, -0.3], [0.33, 0.73, -0.72], [-0.33, 0.05, 0.81]]}, {"site": "N1", "mean": -1.22, "tensor": [[-0.94, 0, 0.75], [0, -0.76, 0], [0.31, 0, -1.96]]}, {"site": "N2", "mean": -1.08, "tensor": [[-0.68, -0.29, 0.39], [0.07, -1.24, -0.54], [0.42, 0.49, -1.32]]}, {"site": "H1", "mean": 0.16, "tensor": [[0.17, 0, 0.05], [0, 0.13, 0], [0.12, 0, 0.19]]}, {"site": "H2", "mean": 0.18, "tensor": [[0.17, -0.04, 0], [-0.03, 0.14, -0.02], [-0.01, -0.1, 0.22]]}, {"site": "H3", "mean": 0.5, "tensor": [[0.41, -0.32, -0.11], [-0.23, 0.68, 0.3], [0.05, 0.27, 0.41]]}, {"site": "Cl", "mean": -1.19, "tensor": [[-1.5, -0.11, 0.01], [-0.11, -1.0, -0.1], [-0.01, -0.09, -1.07]]}]}, "structure": {"cell": {"a": 3.756, "b": 13.801, "c": 7.025, "beta": 96.64}, "sites": [["Hg", "2a", 0, 0, 0], ["C", "2e", 0.0674, 0.25, 0.083], ["C", "2e", 0.8635, 0.25, 0.4391], ["C", "4f", 0.0861, 0.6646, 0.6581], ["N", "2e", 0.1791, 0.25, 0.9094], ["N", "4f", 0.012, 0.1636, 0.1656], ["H", "2e", 0.7842, 0.25, 0.582], ["H", "4f", 0.128, 0.5946, 0.5943], ["H", "4f", 0.2663, 0.1872, 0.8559], ["Cl", "4f", 0.4781, 0.555, 0.2532]], "relaxed_in": "r²SCAN+rVV10", "starting_structure": "a measured one from the Crystallography Open Database"}, "ground_state": {"method": "r²SCAN+rVV10", "program": "dft", "energy_above_hull_meV_per_atom": 184, "magnetic_order": "none"}, "run_times": {"this_property": ["HSE06 single point (30 atoms, 16 k-points): 22 s on 16 vCPUs (Intel Xeon).", "HSE06 DFPT permittivity and Born charges with their ground state (30 atoms, 16 k-points, further k-points of its own for the field's response): 73 s on 32 vCPUs (Intel Xeon).", "Together these used 45 vCPU-minutes."]}}